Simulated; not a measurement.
{"formula": "SrNiO3", "space_group": "P6_3/mmc", "property": "vacancy", "of": {"defect": "O vacancy", "charge": 0}, "method": {"name": "r²SCAN+U (U = 2.4 eV on Ni) supercell, relaxed in a fixed cell", "program": "dft", "known_error": ""}, "notes": ["Only the neutral defect was calculated, though in a crystal with a gap a charged one may cost less.", "The remaining notes are on the crystal's structure and ground state.", "In a compound of low-spin Fe, Co or Ni without moments, the gap in r²SCAN+U can be too wide as well as too narrow."], "caution": "The crystal's structure or ground state is in some doubt; see the notes after the results.", "values": {"formation_energy_with_its_atom_put_in_its_element_eV": null, "element_as": null, "change_of_net_moment_muB": null}, "structure": {"cell": {"a": 5.379, "c": 4.735}, "sites": [["Sr", "2c", "1/3", "2/3", 0.25], ["Ni", "2a", 0, 0, 0], ["O", "6h", 0.8459, 0.6918, 0.25]], "relaxed_in": "r²SCAN+U (U = 2.4 eV on Ni)", "starting_structure": "a calculated one from the Materials Cloud three-dimensional crystals database, as copied in the data set Massive Atomic Diversity"}, "ground_state": {"method": "r²SCAN+U", "program": "dft", "energy_above_hull_meV_per_atom": 17, "magnetic_order": "none"}, "notes_on_the_results": {"notes": ["Its energy isn't settled. The crystal itself has a lower form, into which the defect lets it relax. With the atom put back, the supercell of 80 atoms relaxes to 13 meV per atom under the crystal, or 1.06 eV in all. There O has moved furthest, by 0.42 Å, and to within 0.1 Å the space group is Pnma. In a supercell of 80 atoms that repeats every 10.8 Å, the calculation gave 1.71 eV for the vacancy, against O₂'s fitted energy. The vacancy is set against the supercell relaxed without it, which lies 1.06 eV under the undistorted crystal. A lone vacancy's energy in this crystal may be very different, so nothing here counts as a value. A learned potential (PET-OMat) finds the crystal itself ready to distort, as DFT does, so DFT started from the undistorted crystal. Other minima weren't looked for, and one may be lower.", "The remaining notes are on the crystal's structure and ground state.", "The crystal lies 17 meV per atom above another structure of this formula, one from our own calculations in space group Pnma."]}, "run_times": {"this_property": ["The learned potential PET-OMat, relaxations of a supercell with a vacancy (79 atoms, 1 defect position): 86 s on 16 vCPUs (AMD EPYC).", "r²SCAN+U relaxation in a fixed cell, 6 runs (9 k-points): from 47 s (79 atoms, 6 steps) to 2.5 min (79 atoms, spin-polarised, 8 steps) on 16 vCPUs (AMD EPYC), summing to 8.6 min.", "r²SCAN+U single point, 2 runs (10 atoms): 8 s (72 k-points) and 9 s (128 k-points) on 4 vCPUs (AMD EPYC).", "r²SCAN+U single point, 2 runs (16 k-points): 52 s (80 atoms) and 2.6 min (79 atoms, spin-polarised) on 16 vCPUs (AMD EPYC).", "Together these used 3.6 vCPU-hours.", "Its runs, timed or not, include those on the perfect crystal, but not any shared ones behind its element's energy."]}}